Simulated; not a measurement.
{"formula": "Cs2Cu3ZrF12", "space_group": "P2_1/m", "property": "a calculation that gave no result", "of": {"calculation": "magnetocrystalline anisotropy", "settings": {"functional": "r2SCAN", "self-consistent": false}}, "method": {"name": "magnetocrystalline anisotropy, for the crystal as relaxed in r²SCAN+U (U = 3 eV on Cu)", "program": "dft"}, "notes": ["The remaining notes are on the crystal's structure and ground state.", "In our tests on five chlorides and bromides, the gap in r²SCAN with a U was up to 1.5 eV too narrow. We have tested no fluoride, whose gap may be several eV too narrow.", "r²SCAN+U can choose the wrong magnetic order, or give one to a crystal that really has none."], "caution": "The crystal's structure or ground state is in some doubt; see the notes after the results.", "structure": {"cell": {"a": 7.748, "b": 7.141, "c": 10.269, "beta": 94.09}, "sites": [["Cs", "2e", 0.0145, 0.25, 0.6501], ["Cs", "2e", 0.5574, 0.25, 0.8758], ["Cu", "2a", 0, 0, 0], ["Cu", "2d", 0.5, 0, 0.5], ["Cu", "2e", 0.2172, 0.25, 0.2721], ["Zr", "2e", 0.7024, 0.25, 0.2605], ["F", "2e", 0.0166, 0.25, 0.9404], ["F", "2e", 0.4616, 0.25, 0.1728], ["F", "2e", 0.6041, 0.25, 0.4638], ["F", "2e", 0.9405, 0.25, 0.3538], ["F", "4f", 0.1426, 0.0491, 0.1587], ["F", "4f", 0.2304, 0.5728, 0.8828], ["F", "4f", 0.2956, 0.0587, 0.3964], ["F", "4f", 0.3524, 0.0195, 0.6726]], "relaxed_in": "r²SCAN+U (U = 3 eV on Cu)", "starting_structure": "a measured one from the Crystallography Open Database"}, "ground_state": {"method": "r²SCAN+U", "program": "dft", "energy_above_hull_meV_per_atom": 0, "magnetic_order": "ferrimagnetic", "kind_of_order_is_decided_in_this_method": false}, "notes_on_the_results": {"notes": ["The anisotropy is not settled, since second variation couldn't be solved, and self-consistent runs alone aren't made for an order of so low a symmetry. The finest k-mesh has 36 points, with a smearing of 0.05 eV.", "The remaining notes are on the crystal's structure and ground state.", "The magnetic order is undecided, since the lowest states are too close to rank with confidence. Its opposed Cu moments are equal, as in an antiferromagnet, and it counts as ferrimagnetic only because no symmetry relates their sites.", "In its magnetic order, a distortion shifts atoms by up to 0.01 Å, which is averaged out in the structure that is given."]}, "run_times": {"this_calculation": ["r²SCAN single point with force-theorem magnetic anisotropy, stopped by an error (36 atoms, 18 k-points, spin-polarised): 86 s on 16 vCPUs (Intel Xeon).", "r²SCAN single point, 2 runs (36 atoms, spin-polarised): 35 s (36 k-points) and 49 s (18 k-points) on 16 vCPUs.", "pymatgen, Ewald sums of magnetic dipoles: 1 s on 4 vCPUs (Intel Xeon).", "Together these used 45 vCPU-minutes."]}}